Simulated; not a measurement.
{"formula": "Co2Ni", "space_group": "I4_1/amd", "property": "Bader charges", "method": {"name": "r²SCAN, with Bader's analysis of the density", "program": "our DFT code", "known_error": "In our tests on over 100 crystals, our DFT code's and VASP's mean charges of an element differed by 0.01 e in the median, and by about 0.3 e at most, in perchlorates, where our DFT code's match a calculation with all the electrons."}, "notes": ["A Bader charge is not an oxidation state: in a salt it's usually smaller, and in an alloy it also counts how the atoms share the space.", "Our own script averages the atoms' charges, and gives any maximum of the density on a bond between two like atoms of a non-metal or metalloid to those atoms.", "Electrons between the atoms, as in an electride, count as an atom's unless the density has a maximum there.", "The remaining notes are on the crystal's structure and ground state.", "r²SCAN puts the magnetic metals Cr, Fe and Co too low in energy beside many of their compounds, so one that has been made can seem unstable, most of all where that element is among its competing phases.", "r²SCAN can give a metal moments that are too large, or that the real one lacks, and can choose the wrong order."], "values": {"mean_charges_e": {"Co": 0.09, "Ni": -0.19}, "mean_basin_volumes_Å3": {"Co": 10.6, "Ni": 10.9}}, "structure": {"origin_choice": 2, "cell": {"a": 3.526, "c": 20.575}, "sites": [["Co", "8e", 0, 0.25, 0.1245], ["Co", "8e", 0, 0.25, 0.2922], ["Ni", "8e", 0, 0.25, 0.791]], "relaxed_in": "r²SCAN", "starting_structure": "a calculated one from the Alexandria database"}, "ground_state": {"method": "r²SCAN", "program": "our DFT code", "energy_above_hull_meV_per_atom": 17, "magnetic_order": "ferromagnetic"}, "run_times": {"this_property": ["Our DFT code, r²SCAN single point with Bader charges (12 atoms, 675 k-points, spin-polarised): 53 s on 16 vCPUs (Intel Xeon)."]}}